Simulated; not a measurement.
{"formula": "PdSb3Se6", "space_group": "P2_1/m", "property": "Mössbauer parameters", "of": {"nucleus": "121Sb"}, "method": {"name": "r²SCAN+rVV10", "program": "dft", "known_error": "In our tests its isomer shifts missed 16 measured ones by 0.5 mm/s on average, and its quadrupole couplings missed 83 measured ones of various elements, three of them Sb's, by 10% in the median."}, "notes": ["The parameters are for atoms at rest. Velocities are for the γ ray of 37.13 keV. The coupling is eQVzz, for the ground level's tabulated quadrupole moment Q of −543 mb (Stone, IAEA, INDC(NDS)-0833, 2021). A site's number counts its element's sites in the structure's order.", "The isomer shift is against InSb, from the density at the nucleus by a straight line that is fitted to the measured shifts of 16 sites. In our tests that line put InSb itself at +0.47 mm/s, and not at zero. How well it ranks similar crystals hasn't been tested.", "Spin–orbit coupling is left out, which can move the gradients at and beside Sb. In our tests it moved some heavy elements' by next to nothing, and Bi's in Bi₂Se₃ by over half."], "caution": "The crystal's structure or ground state is in some doubt; see the notes after the results.", "values": {"sites": {"Sb1": {"isomer_shift_mm_per_s": -4.71, "quadrupole_coupling_mm_per_s": -5.88, "Vzz_1e21_V_per_m2": 13.4, "asymmetry": 0.63, "Vzz_axis": "at 47° to its shortest bond (to Se)"}, "Sb2": {"isomer_shift_mm_per_s": -5.95, "quadrupole_coupling_mm_per_s": 6.55, "Vzz_1e21_V_per_m2": -14.9, "asymmetry": 0.2, "Vzz_axis": "towards a neighbouring Se"}, "Sb3": {"isomer_shift_mm_per_s": -4.83, "quadrupole_coupling_mm_per_s": 5.21, "Vzz_1e21_V_per_m2": -11.9, "asymmetry": 0.13, "Vzz_axis": "at 59° to its shortest bond (to Se)"}}, "mean_isomer_shift_mm_per_s": -5.17}, "structure": {"cell": {"a": 9.79, "b": 3.852, "c": 15.046, "beta": 109.73}, "sites": [["Pd", "2e", 0.0619, 0.25, 0.1105], ["Sb", "2e", 0.1008, 0.25, 0.6435], ["Sb", "2e", 0.3258, 0.25, 0.4147], ["Sb", "2e", 0.6433, 0.25, 0.9398], ["Se", "2e", 0.1107, 0.25, 0.95], ["Se", "2e", 0.4722, 0.25, 0.5975], ["Se", "2e", 0.5436, 0.25, 0.1355], ["Se", "2e", 0.7682, 0.25, 0.8089], ["Se", "2e", 0.8409, 0.25, 0.5185], ["Se", "2e", 0.9407, 0.25, 0.2469]], "relaxed_in": "r²SCAN+rVV10", "starting_structure": "a calculated one from the Alexandria database"}, "ground_state": {"method": "r²SCAN+rVV10", "program": "dft", "energy_above_hull_meV_per_atom": 61, "magnetic_order": "none"}, "notes_on_the_results": {"notes": ["By Löwdin's projections, Sb1's valence shell holds 1.84 s and 2.61 p electrons, of which the p orbital along the axis of Vzz holds 0.77 electrons, and the two across it 0.92 each on average; Sb2's valence shell holds 1.89 s and 2.51 p electrons, of which the p orbital along the axis of Vzz holds 0.91 electrons, and the two across it 0.80 each on average; Sb3's valence shell holds 1.83 s and 2.54 p electrons, of which the p orbital along the axis of Vzz holds 0.93 electrons, and the two across it 0.81 each on average. These counts move charge from anions to cations, so they compare only between sites with like neighbours, and to about 0.03 electron. In our tests an imbalance of under 0.2 electron followed the gradient poorly. In a few test crystals an s electron was worth about −19 mm/s of shift, and a p electron +1.", "The remaining notes are on the crystal's structure and ground state.", "The crystal's relaxation moved far from the starting structure."]}, "run_times": {"this_property": ["r²SCAN+rVV10 single point with electric field gradients, 2 runs (20 atoms): 29 s (180 k-points) and 52 s (400 k-points) on 16 vCPUs (AMD EPYC).", "r²SCAN+rVV10 single point (20 atoms, 180 k-points): 47 s on 16 vCPUs (AMD EPYC).", "Together these used 34 vCPU-minutes."]}}